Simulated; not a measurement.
{"formula": "Ta2Pd3Se8", "space_group": "Pbam", "property": "relaxed structure and formation energy", "method": {"name": "r²SCAN", "program": "dft", "known_error": "On compounds other than oxides and halides in our tests, it missed measured formation enthalpies by 0.06 eV per atom and volumes by 1.6% on average. Its competing phases and elements may have used any of our builds. Put on one zero, their energies agreed within 0.13 meV per atom in nine of ten, but about one magnetic run in fifty ended in another state."}, "notes": ["A learned potential took the relaxation's first steps, and DFT finished it. No distortion of lower symmetry was looked for, except any that an order of spins or orbitals brings, so the crystal may be unstable against one.", "The values with spin–orbit coupling rest on a further run, with no atom moved. All the others leave it out.", "The hull is built from a list of measured and predicted phases of these elements, in the same method. Most of those were relaxed by a learned potential and then loosely by DFT, which in a few left the potential's cell as it was.", "In our tests the cohesive energies of 22 transition metals missed by 0.4 eV per atom on average, and a compound carries its elements' errors in proportion.", "A label such as Pd1 counts that element's sites, in the structure's order.", "Our list of phases has no other structure of this formula, so none was compared."], "structure": {"cell": {"a": 11.053, "b": 15.456, "c": 3.583}, "sites": [["Pd", "2a", 0, 0, 0], ["Pd", "4g", 0.1406, 0.2782, 0], ["Ta", "4h", 0.2007, 0.8769, 0.5], ["Se", "4g", 0.0322, 0.8434, 0], ["Se", "4g", 0.2223, 0.9996, 0], ["Se", "4h", 0.0679, 0.3759, 0.5], ["Se", "4h", 0.2334, 0.7134, 0.5]], "relaxed_in": "r²SCAN", "before_relaxation": {"source": "a calculated one from the Materials Project", "space_group": "Pbam", "cell": {"a": 11.126, "b": 15.475, "c": 3.583}, "sites": [["Pd", "2a", 0, 0, 0], ["Pd", "4g", 0.1477, 0.2751, 0], ["Ta", "4h", 0.1959, 0.875, 0.5], ["Se", "4g", 0.0276, 0.8433, 0], ["Se", "4g", 0.2207, 0.9975, 0], ["Se", "4h", 0.0743, 0.3724, 0.5], ["Se", "4h", 0.2261, 0.7113, 0.5]]}}, "values": {"formation_energy_eV_per_atom": -0.714, "energy_above_hull_meV_per_atom": 0, "cohesive_energy_eV_per_atom": 4.44, "band_gap_eV": 0.8, "gap_is_direct": false, "least_direct_gap_eV": 0.97, "density_g_per_cm3": 7.12, "volume_Å3_per_atom": 23.54, "magnetic_order": "none", "formation_energy_with_spin_orbit_eV_per_atom": -0.71, "band_gap_with_spin_orbit_eV": 0.78, "least_direct_gap_with_spin_orbit_eV": 0.96, "dimensions_of_bonding": 3, "is_polar": false, "nearest_neighbours_Å": {"Pd–Se": 2.45, "Ta–Se": 2.55}, "neighbours": {"Pd1": "4 Se (2 at 2.45 and 2 at 2.46 Å) [PdSe₄ square, angles 81 to 99°]", "Pd2": "5 Se (4 at 2.48 and 1 at 2.68 Å) and 2 Ta at 2.93 Å", "Ta": "6 Se at 2.55 to 2.64 Å and 2 Pd at 2.93 Å [TaSe₆ trigonal prism]", "Se1": "2 Pd at 2.45 and 2.68 Å and 2 Ta at 2.64 Å", "Se2": "1 Pd at 2.46 Å and 2 Ta at 2.62 Å", "Se3 and Se4": "2 Pd at 2.48 Å and 1 Ta at 2.55 to 2.56 Å"}, "shortest_distances_of_other_pairs_Å": {"Pd–Pd": 3.58, "Ta–Ta": 3.58}, "lowest_mixture_of_other_formulas": [{"formula": "Ta2PdSe6", "space_group": "C2/m", "share_of_atoms": 0.692, "formation_energy_eV_per_atom": -0.79, "structure_is_from": "the Materials Project"}, {"formula": "PdSe", "space_group": "P4_2/m", "share_of_atoms": 0.308, "formation_energy_eV_per_atom": -0.389, "structure_is_from": "the Materials Project"}], "energy_above_that_mixture_meV_per_atom": -47}, "notes_on_the_results": {"notes": ["Through its 4 Se, Pd1 shares edges with 4 Ta, and corners with 2 Pd (Pd–Se–Pd 126°). Through its 5 Se, Pd2 shares edges with 2 Pd and 2 Ta, and corners with 1 Pd (Pd–Se–Pd 126°) and 2 Ta. Through its 6 Se, Ta shares edges with 4 Pd and 2 Ta, and corners with 2 Pd.", "The formation energy is relative to fcc Pd (ferromagnetic in r²SCAN, unlike the real metal; the moments lower that metal by about 10 meV per Pd atom), bcc Ta and trigonal Se.", "The relaxed crystal is itself among the listed phases, one from the Materials Project, and the Materials Project or the COD lists a sample in its space group.", "No moments survive from a start with parallel spins.", "The band gap is indirect, from a point near k = (0, 0.39, 0) to a point near k = (0, 0, 0.23). The least direct gap lies at a point near k = (0, 0.22, 0). Here k is in the reciprocal axes of the conventional cell.", "At its size, the gap in r²SCAN is typically 20 to 40% too narrow, by our tests, and can be under half the real one."]}, "run_times": {"relaxation_and_ground_state": ["r²SCAN single point, 2 runs (26 atoms): 39 s (24 k-points) and 61 s (20 k-points, spin-polarised) on 4 vCPUs (AMD EPYC).", "r²SCAN single point, 2 runs (26 atoms): 19 s (72 k-points) and 23 s (64 k-points) on 16 vCPUs (AMD EPYC).", "r²SCAN relaxation (26 atoms, 32 k-points, 5 steps): 27 s on 16 vCPUs (AMD EPYC).", "r²SCAN single point with band energies, 3 runs (26 atoms, 40 k-points): from 15 s (bands at 8 k-points) to 38 s (bands at 63 k-points) on 16 vCPUs (AMD EPYC), summing to 81 s.", "r²SCAN+SOC single point with band energies (26 atoms, 24 k-points, bands at 15 k-points): 61 s on 16 vCPUs (AMD EPYC).", "Together these used 63 vCPU-minutes."]}}